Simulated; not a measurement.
{"formula": "LaVO4", "space_group": "P2_1/c", "property": "each d shell's own U and V, and the gap and moments with them", "method": {"name": "linear response for U and V in r²SCAN, starting from the crystal as relaxed in r²SCAN", "program": "dft", "settings": {"element": "V"}, "run_in": "r²SCAN+U+V", "as_run": ["The DFT code calculated U and V by linear response in r²SCAN, without spin and with no atom moved, and repeated that until they were self-consistent."], "by_quantity": ["band gap: r²SCAN with its own U and V"], "in_general": "U, the repulsion within a d shell, and V, that with the ligands' p shells, come from their occupations' response to shifted levels, self-consistently in r²SCAN, on the ground state's structure and magnetic order. A U belongs to its functional and orbitals, here the 2+ ions'. Gaps missed measured ones by 0.4 eV on average in chlorides, bromides and chalcogenides, and 1 in oxides. MnF₂'s is over 3 eV too narrow. The DFT code calculates the states, their responses and each U and V. Our own scripts take means, gaps and orbitals' shares from its outputs, and the middle of any V that it gives only as a range.", "caveats": ["U and V are calculated, but the orbitals on which they act were chosen here partly for giving gaps nearer to some measured ones, perhaps including this crystal's."]}, "notes": ["The DFT code calculated U and V by linear response in r²SCAN, without spin and with no atom moved, and repeated that until they were self-consistent."], "structure": {"cell": {"a": 6.724, "b": 7.29, "c": 8.4, "beta": 125.73}, "sites": [["La", "4e", 0.1756, 0.1564, 0.2781], ["V", "4e", 0.3138, 0.6649, 0.1988], ["O", "4e", 0.1116, 0.6562, 0.6141], ["O", "4e", 0.1814, 0.0016, 0.7541], ["O", "4e", 0.3424, 0.6054, 0.0181], ["O", "4e", 0.391, 0.2202, 0.1183]], "relaxed_in": "r²SCAN", "starting_structure": "a measured one from the Crystallography Open Database"}, "values": {"mean_U_by_linear_response_in_r²SCAN_in_eV": 6.29, "mean_V_to_the_ligands_by_linear_response_in_r²SCAN_in_eV": 1.23, "band_gap_by_r²SCAN+U+V_in_eV": 4.9, "band_gap_by_r²SCAN+U_with_its_own_U_and_no_V_in_eV": 4.4, "largest_moment_of_an_atom_by_r²SCAN+U+V_in_μB": 0}, "notes_on_the_results": {"notes": ["U: V 6.29 eV. V: V–O 1.19 eV at 1.69 Å and 1.26 eV at 1.72 Å, with 1.23 eV at lengths between.", "Raising the d levels of one V atom drives electrons out of its shell at 0.431 per eV with the potential held, and at 0.122 once the other electrons have responded. U is roughly the difference of those two rates' reciprocals.", "Occupations of the natural d orbitals, out of 1: V, 3.04 electrons, 0.35 × 2, 0.33, 0.24 × 2 of each spin.", "Band gap: U and V give 4.90 eV, the same U alone gives 4.40 eV, and plain r²SCAN gives 3.94 eV.", "Within 0.3 eV of the k-mesh's band edges, the valence band is 96% O p, and the conduction band 54% V d, 12% O p and 33% other orbitals. Here d is counted on the 2+ ions' orbitals, and the other orbitals are all the rest, such as s bands and the other cations' empty shells."]}, "run_times": {"this_calculation": ["r²SCAN+U+V self-consistent Hubbard parameters by DFPT with ground states and bands (24 atoms, 4 k-points, 6-point q-mesh): 9.8 min on 16 vCPUs (AMD EPYC)."]}}